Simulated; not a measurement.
{"formula": "C20H10O4", "space_group": "P-1", "property": "relaxed structure and formation energy", "method": {"name": "r²SCAN+rVV10", "program": "dft", "known_error": "On molecular and organic crystals with hydrogen in our tests, none with a Hubbard U, it put 14 formation energies 0.1 eV per atom below their measured enthalpies, and made volumes 5% too small, on average. Its competing phases and elements may have used any of our builds. Put on one zero, their energies agreed within 0.13 meV per atom in nine of ten, but about one magnetic run in fifty ended in another state."}, "notes": ["The hull is built from a list of measured and predicted phases of these elements, in the same method. Most of those were relaxed by a learned potential and then loosely by DFT, which in a few left the potential's cell as it was.", "The formation energy leaves out zero-point energy, which matters with so much hydrogen.", "The cohesive energy is relative to free atoms, and not to free molecules.", "An organic compound can lie far above the hull and still keep, since its bonds change only over high barriers.", "The groups are judged by their atoms' distances, and leave out bonds to metals.", "A label such as C1 counts that element's sites, in the structure's order.", "The formation energy is relative to graphite, H₂ molecules and O₂ molecules.", "Our list of phases has no other structure of this formula, so none was compared."], "caution": "Some of these results are doubtful; see the notes after them.", "structure": {"cell": {"a": 7.792, "b": 8.319, "c": 11.519, "alpha": 79.31, "beta": 79.3, "gamma": 69.03}, "sites": [["C", "2i", 0.0287, 0.2346, 0.3153], ["C", "2i", 0.0684, 0.7838, 0.439], ["C", "2i", 0.0949, 0.2496, 0.5102], ["C", "2i", 0.1353, 0.7975, 0.6361], ["C", "2i", 0.1423, 0.2479, 0.3884], ["C", "2i", 0.1635, 0.5192, 0.1295], ["C", "2i", 0.1782, 0.8094, 0.5124], ["C", "2i", 0.1957, 0.5378, -0.0006], ["C", "2i", 0.2076, 0.3074, 0.5689], ["C", "2i", 0.2481, 0.3338, 0.19], ["C", "2i", 0.2549, 0.97, 0.9815], ["C", "2i", 0.2925, 0.9903, 0.8573], ["C", "2i", 0.302, 0.2875, 0.317], ["C", "2i", 0.3338, 0.3788, 0.5061], ["C", "2i", 0.329, 0.418, 0.9368], ["C", "2i", 0.3674, 0.4016, 0.3759], ["C", "2i", 0.3752, 0.8439, 0.055], ["C", "2i", 0.4154, 0.2339, 0.119], ["C", "2i", 0.463, 0.8828, 0.8078], ["C", "2i", 0.4562, 0.2644, 0.9965], ["H", "2i", 0.1131, 0.7824, 0.3443], ["H", "2i", 0.1105, 0.6579, 0.954], ["H", "2i", 0.1245, 0.0537, 0.0222], ["H", "2i", 0.1789, 0.3059, 0.6647], ["H", "2i", 0.2271, 0.8101, 0.6911], ["H", "2i", 0.1915, 0.0848, 0.8041], ["H", "2i", 0.3045, 0.8354, 0.4721], ["H", "2i", 0.3353, 0.8264, 0.1506], ["H", "2i", 0.3512, 0.4422, 0.8403], ["H", "2i", 0.4053, 0.4332, 0.552], ["O", "2i", 0.0667, 0.6373, 0.1865], ["O", "2i", 0.0916, 0.2626, 0.1976], ["O", "2i", 0.4505, 0.4957, 0.3172], ["O", "2i", 0.4738, 0.1265, 0.3101]], "relaxed_in": "r²SCAN+rVV10", "before_relaxation": {"source": "a measured one from the Crystallography Open Database", "space_group": "P-1", "cell": {"a": 7.871, "b": 8.535, "c": 11.577, "alpha": 80.31, "beta": 79.37, "gamma": 68.64}, "sites": [["C", "2i", 0.0346, 0.2345, 0.3099], ["C", "2i", 0.0655, 0.7829, 0.4474], ["C", "2i", 0.0956, 0.2494, 0.5046], ["C", "2i", 0.1274, 0.7968, 0.6442], ["C", "2i", 0.145, 0.2474, 0.3836], ["C", "2i", 0.1698, 0.5122, 0.1303], ["C", "2i", 0.1713, 0.8084, 0.5218], ["C", "2i", 0.2045, 0.5305, 0.0001], ["C", "2i", 0.207, 0.3057, 0.5651], ["C", "2i", 0.2515, 0.3308, 0.1878], ["C", "2i", 0.2543, 0.9715, 0.9829], ["C", "2i", 0.2935, 0.9911, 0.8605], ["C", "2i", 0.305, 0.2844, 0.3141], ["C", "2i", 0.33, 0.3752, 0.5052], ["C", "2i", 0.3367, 0.4139, 0.9376], ["C", "2i", 0.3662, 0.3968, 0.3751], ["C", "2i", 0.3701, 0.8469, 0.055], ["C", "2i", 0.42, 0.2321, 0.1166], ["C", "2i", 0.462, 0.883, 0.8117], ["C", "2i", 0.4627, 0.2617, 0.9955], ["H", "2i", 0.1023, 0.7875, 0.3662], ["H", "2i", 0.1312, 0.6276, 0.9591], ["H", "2i", 0.1453, 0.0452, 0.0184], ["H", "2i", 0.1923, 0.293, 0.6473], ["H", "2i", 0.2026, 0.8092, 0.6927], ["H", "2i", 0.2116, 0.072, 0.8137], ["H", "2i", 0.2759, 0.8343, 0.488], ["H", "2i", 0.3361, 0.8362, 0.1364], ["H", "2i", 0.3482, 0.4305, 0.8554], ["H", "2i", 0.3954, 0.4114, 0.5479], ["O", "2i", 0.0755, 0.6278, 0.1876], ["O", "2i", 0.0995, 0.2623, 0.1924], ["O", "2i", 0.4467, 0.4888, 0.3195], ["O", "2i", 0.4727, 0.1274, 0.3066]]}}, "values": {"formation_energy_eV_per_atom": -0.085, "energy_above_hull_meV_per_atom": 311, "cohesive_energy_eV_per_atom": 5.64, "band_gap_eV": 1.9, "gap_is_direct": false, "least_direct_gap_eV": 1.96, "density_g_per_cm3": 1.54, "volume_Å3_per_atom": 9.99, "magnetic_order": "none", "covalent_groups_of_non_metals_per_formula_unit": {"C20H10O4": 1}, "dimensions_of_bonding": 0, "is_polar": false, "nearest_neighbours_Å": {"C–H": 1.08, "C–O": 1.22, "C–C": 1.36}, "neighbours": {"C1, C6, C16 and C19": "1 O at 1.22 to 1.36 Å and 2 C at 1.37 to 1.53 Å", "C2, C4, C7, C8, C9, C11, C12, C14, C15 and C17": "1 H at 1.08 Å and 2 C at 1.36 to 1.46 Å (C–C–C 117 to 123°)", "C3, C5, C18 and C20": "3 C at 1.37 to 1.46 Å", "C10 and C13": "3 C at 1.46 to 1.54 Å and 1 O at 1.52 Å", "H1, H2, H3, H4, H5, H6, H7, H8, H9 and H10": "1 C at 1.08 Å", "O1 and O3": "1 C at 1.22 Å", "O2 and O4": "2 C at 1.36 to 1.52 Å (107° apart)"}, "lowest_mixture_of_other_formulas": [{"formula": "C", "share_of_atoms": 0.574}, {"formula": "H2O", "space_group": "R-3", "share_of_atoms": 0.353, "formation_energy_eV_per_atom": -1.067, "structure_is_from": "the Materials Project"}, {"formula": "CH4", "space_group": "I-43m", "share_of_atoms": 0.073, "formation_energy_eV_per_atom": -0.258, "structure_is_from": "the Materials Project"}], "energy_above_that_mixture_meV_per_atom": 311}, "measured": ["Measured at 157 K: a = 7.871 Å, b = 8.535 Å, c = 11.577 Å, α = 80.31°, β = 79.37° and γ = 68.64° (Podlesny et al., Organic letters, 2012; COD 1508647). The relaxed volume is 4.0% smaller. In the measured cell, the relaxed fractional coordinates put every atom but H within 0.12 Å of its measured place, and every H within 0.27 Å. A measured place of H is often rough, above all where it was found with X-rays, which hardly see H and put it too near the atom that it is bonded to."], "notes_on_the_results": {"notes": ["DFT reaches this structure both by itself and after a learned potential has taken the relaxation's first steps. No distortion of lower symmetry was looked for, except any that an order of spins or orbitals brings, so the crystal may be unstable against one.", "The strongest bonds, judged by their lengths, form separate C₂₀H₁₀O₄ groups, and the shortest contact between those is H–H at 2.19 Å. Between atoms other than H it is C–O at 3.20 Å.", "No moments survive from a start with parallel spins.", "The band gap is indirect, from the zone-boundary point k = (0.5, 0, 0.5) to the zone-boundary point k = (0.5, 0.5, 0.5). The least direct gap lies at a point near k = (0.33, 0.2, 0.31). Here k is in the reciprocal axes of the conventional cell.", "In our tests on crystals of molecules, so narrow a gap in r²SCAN+rVV10 was typically 25 to 40% narrower than HSE06's, which may itself be too narrow."]}, "run_times": {"relaxation_and_ground_state": ["The learned potential PET-MAD, first guess at the structure, which DFT may not use (68 atoms): 60 s on 4 vCPUs (AMD EPYC).", "r²SCAN+rVV10 single point, 2 runs (68 atoms, 18 k-points, spin-polarised): 19 to 29 s each on 16 vCPUs.", "r²SCAN+rVV10 relaxation, 4 runs (68 atoms): from 26 s (12 k-points, 13 steps) to 71 s (60 k-points, 2 steps) on 16 vCPUs, summing to 2.8 min.", "r²SCAN+rVV10 single point with band energies, 2 runs (68 atoms, 18 k-points): 40 s (bands at 67 k-points) and 53 s (bands at 96 k-points) on 16 vCPUs (Intel Xeon).", "Together these used 86 vCPU-minutes."]}}